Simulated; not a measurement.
{"formula": "CuV2O6", "space_group": "C2/m", "property": "shifts of the vibrations at Γ with pressure", "method": {"name": "harmonic modes at Γ, from force constants by displacements in r²SCAN, in cells with 2% less and more volume, with the shape and atoms relaxed, in the same magnetic order", "program": "The DFT code, with our own scripts for the modes and their slopes", "known_error": "We haven't tested a magnet's slopes against measurement, but in 14 insulators without moments, half of 62 measured slopes, all under 10 cm⁻¹ per GPa, were met within 0.4."}, "notes": ["A Grüneisen parameter is −d ln ν/d ln V, and a slope is that times the frequency over the bulk modulus, both at zero pressure and 0 K.", "In our tests, two codes' Grüneisen parameters differed by up to 0.15 for lines above 170 cm⁻¹, and mostly by up to 0.4 for those from 90 to 150, and none under 90 was compared. For a line near 90 cm⁻¹ that pressure softens fast, they were −5.9 and −4.4.", "Polar modes are taken at their transverse frequencies.", "The cell's angles change too, so the axes' changes needn't add up to the volume's.", "Wavevectors q are in the reciprocal axes of the conventional cell.", "The remaining notes are on the crystal's structure and ground state.", "r²SCAN can choose the wrong magnetic order, or give one to a crystal that really has none."], "caution": "Some of these results are doubtful; see the notes after them.", "values": {"highest_mode_slope_cm-1_per_GPa": -12.4, "highest_mode_gruneisen_parameter": -0.35, "least_gruneisen_parameter_of_modes_from_50_cm-1": null, "modes": [{"frequency_cm-1": 117, "symmetry": "Bg", "allowed_in": "Raman", "gruneisen_parameter": 0.5, "slope_cm-1_per_GPa": 2.4, "kinetic_energy_and_motion": "O 60%, V 40%"}, {"frequency_cm-1": 120, "symmetry": "Au", "allowed_in": "infrared", "gruneisen_parameter": 0.8, "slope_cm-1_per_GPa": 3.6, "kinetic_energy_and_motion": "Cu 73%, V 21%"}, {"frequency_cm-1": 149, "symmetry": "Ag", "allowed_in": "Raman", "gruneisen_parameter": null, "slope_cm-1_per_GPa": null, "kinetic_energy_and_motion": "V 52%, O 48%"}, {"frequency_cm-1": 150, "symmetry": "Bu", "allowed_in": "infrared", "gruneisen_parameter": 1.2, "slope_cm-1_per_GPa": 7.0, "kinetic_energy_and_motion": "Cu 73%, O 17%"}, {"frequency_cm-1": 198, "symmetry": "Bu", "allowed_in": "infrared", "gruneisen_parameter": 0.2, "slope_cm-1_per_GPa": 1.5, "kinetic_energy_and_motion": "O 60%, Cu 33%"}, {"frequency_cm-1": 224, "symmetry": "Ag", "allowed_in": "Raman", "gruneisen_parameter": 2.02, "slope_cm-1_per_GPa": 17.3, "kinetic_energy_and_motion": "O 81%, V 19%"}, {"frequency_cm-1": 250, "symmetry": "Bg", "allowed_in": "Raman", "gruneisen_parameter": 0.11, "slope_cm-1_per_GPa": 1.1, "kinetic_energy_and_motion": "O 66%, V 34%"}, {"frequency_cm-1": 282, "symmetry": "Bu", "allowed_in": "infrared", "gruneisen_parameter": -0.24, "slope_cm-1_per_GPa": -2.6, "kinetic_energy_and_motion": "O 83%"}, {"frequency_cm-1": 288, "symmetry": "Bg", "allowed_in": "Raman", "gruneisen_parameter": 0.28, "slope_cm-1_per_GPa": 3.0, "kinetic_energy_and_motion": "O 77%, V 23%"}, {"frequency_cm-1": 301, "symmetry": "Ag", "allowed_in": "Raman", "gruneisen_parameter": 0.59, "slope_cm-1_per_GPa": 6.8, "kinetic_energy_and_motion": "O 83%, V 17%"}, {"frequency_cm-1": 302, "symmetry": "Au", "allowed_in": "infrared", "gruneisen_parameter": 0.36, "slope_cm-1_per_GPa": 4.2, "kinetic_energy_and_motion": "O 73%, V 25%"}, {"frequency_cm-1": 312, "symmetry": "Au", "allowed_in": "infrared", "gruneisen_parameter": 0.52, "slope_cm-1_per_GPa": 6.2, "kinetic_energy_and_motion": "O 100%"}, {"frequency_cm-1": 365, "symmetry": "Ag", "allowed_in": "Raman", "gruneisen_parameter": 0.23, "slope_cm-1_per_GPa": 3.2, "kinetic_energy_and_motion": "O 51%, V 49%"}, {"frequency_cm-1": 383, "symmetry": "Bu", "allowed_in": "infrared", "gruneisen_parameter": 0.16, "slope_cm-1_per_GPa": 2.3, "kinetic_energy_and_motion": "O 77%, V 21%"}, {"frequency_cm-1": 442, "symmetry": "Ag", "allowed_in": "Raman", "gruneisen_parameter": 0.63, "slope_cm-1_per_GPa": 10.7, "kinetic_energy_and_motion": "O 87%"}, {"frequency_cm-1": 444, "symmetry": "Bu", "allowed_in": "infrared", "gruneisen_parameter": -0.05, "slope_cm-1_per_GPa": -0.8, "kinetic_energy_and_motion": "O 64%, Cu 33%"}, {"frequency_cm-1": 523, "symmetry": "Au", "allowed_in": "infrared", "gruneisen_parameter": -0.15, "slope_cm-1_per_GPa": -3.0, "kinetic_energy_and_motion": "O 85%, V 15%; stretches V–O"}, {"frequency_cm-1": 524, "symmetry": "Ag", "allowed_in": "Raman", "gruneisen_parameter": -0.33, "slope_cm-1_per_GPa": -6.5, "kinetic_energy_and_motion": "O 95%"}, {"frequency_cm-1": 531, "symmetry": "Bu", "allowed_in": "infrared", "gruneisen_parameter": -0.62, "slope_cm-1_per_GPa": -12.6, "kinetic_energy_and_motion": "O 68%, V 30%"}, {"frequency_cm-1": 736, "symmetry": "Bg", "allowed_in": "Raman", "gruneisen_parameter": -0.44, "slope_cm-1_per_GPa": -12.3, "kinetic_energy_and_motion": "O 96%; stretches V–O"}, {"frequency_cm-1": 798, "symmetry": "Bu", "allowed_in": "infrared", "gruneisen_parameter": -0.59, "slope_cm-1_per_GPa": -17.9, "kinetic_energy_and_motion": "O 73%, V 26%; stretches V–O"}, {"frequency_cm-1": 823, "symmetry": "Ag", "allowed_in": "Raman", "gruneisen_parameter": -0.28, "slope_cm-1_per_GPa": -8.6, "kinetic_energy_and_motion": "O 73%, V 27%; stretches V–O"}, {"frequency_cm-1": 865, "symmetry": "Bu", "allowed_in": "infrared", "gruneisen_parameter": -0.27, "slope_cm-1_per_GPa": -8.8, "kinetic_energy_and_motion": "O 85%; stretches V–O"}, {"frequency_cm-1": 937, "symmetry": "Ag", "allowed_in": "Raman", "gruneisen_parameter": -0.35, "slope_cm-1_per_GPa": -12.4, "kinetic_energy_and_motion": "O 82%, V 18%; stretches V–O"}], "bulk_modulus_GPa": 26, "percent_change_of_axes_for_1_percent_of_volume": {"a": 0.15, "b": 0.0, "c": 0.48}}, "structure": {"cell": {"a": 9.199, "b": 3.502, "c": 6.507, "beta": 109.02}, "sites": [["Cu", "2a", 0, 0, 0], ["V", "4i", 0.1986, 0, 0.6646], ["O", "4i", 0.0372, 0, 0.7337], ["O", "4i", 0.3033, 0, 0.4278], ["O", "4i", 0.3464, 0, 0.892]], "relaxed_in": "r²SCAN", "starting_structure": "a calculated one from the Open Quantum Materials Database"}, "ground_state": {"method": "r²SCAN", "program": "dft", "energy_above_hull_meV_per_atom": 8, "magnetic_order": "antiferromagnetic"}, "notes_on_the_results": {"notes": ["The line at 149 cm⁻¹ moves too unevenly on the two sides to have a single slope. Squeezing and stretching give Grüneisen parameters of 3.70 and 1.96. Any other figure for such a line is the mean of the two sides', and counts as no value.", "Its harmonic spectrum, by frozen waves, has a mode of 54i cm⁻¹ at q = (0, 0, 1/2), so the crystal may distort at 0 K, and all of this is for the undistorted structure.", "The remaining notes are on the crystal's structure and ground state.", "The crystal lies 8 meV per atom above another structure of this formula, one from the Materials Project in space group P-1.", "Without a U, the gap in r²SCAN of a compound with moments on an open d shell can be several times too narrow."]}, "run_times": {"this_property": ["r²SCAN relaxation in a fixed cell, 7 runs (18 atoms, 180 k-points, spin-polarised): from 19 s (4 steps) to 32 s (6 steps) on 16 vCPUs, summing to 2.8 min.", "r²SCAN finite-difference Γ-point phonons with their ground state, 3 runs (18 atoms, 120 k-points, spin-polarised): 4.0 to 8.3 min each on 16 vCPUs (AMD EPYC), summing to 16 min.", "Together these used 5.1 vCPU-hours."]}}